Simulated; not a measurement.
{"material": "amorphous Al₅₆Hf₃₄Ti₁₀ oxide", "nominal_atomic_percent": {"Al": 20.59, "Hf": 12.5, "O": 63.24, "Ti": 3.68}, "how_its_cells_were_made": "The learned potential PET-MAD-S 1.6 cooled 6 melts of about 99 atoms (starting temperature 3900 to 4400 K) at 86 to 97 K/ps, with its pressure corrected to DFT's, to 45% of their starting temperature, and then to 300 K in a few ps. VASP, in r²SCAN+rVV10 without spin, then relaxed each glass's atoms and volume at 0 K. Springs kept the hot anions from pairing. So fast a quench leaves more disorder than a real glass has, and the composition may really crystallise or unmix.", "cell": "Number 2 of 6. One cell's values scatter about the glass's.", "atoms_in_the_cell": {"Al": 20, "Hf": 13, "O": 62, "Ti": 3}, "structure": {"method": "A learned potential's quench, last relaxed in r²SCAN+rVV10 by our DFT code.", "cubic_cell_side_angstrom": 10.312, "positions_angstrom": {"Al": [[10.26, 1.36, 1.58], [5.84, 3.13, 7.19], [1.14, 4.56, 5.59], [6.49, 5.76, 6.98], [1.06, 4.09, 8.97], [6.27, 9.55, 3.42], [8.88, 6.36, 4.61], [6.94, 9.66, 0.64], [3.41, 2.16, 8.38], [7.64, 1.39, 6.55], [5.08, 7.78, 9.1], [0.57, 8.82, 5.02], [5.56, 0.19, 8.24], [7.5, 3.59, 4.54], [4.84, 6.8, 4.39], [7.27, 2.2, 1.77], [2.07, 0.6, 0.42], [6.92, 6.83, 2.32], [5.03, 4.1, 2.71], [8.98, 0.73, 3.99]], "Hf": [[9.83, 8.24, 1.79], [2.6, 9.45, 7.49], [4.14, 1.36, 5.35], [9.41, 4.55, 1.76], [0.53, 1.47, 6.55], [1.97, 6.09, 2.72], [9.64, 6.54, 7.49], [6.76, 4.97, 9.9], [2.22, 2.94, 3.36], [7.37, 8.54, 6.16], [9.47, 9.65, 9.09], [8.87, 2.36, 9.16], [2.92, 9.4, 3.4]], "O": [[8.0, 5.52, 8.37], [5.75, 9.38, 9.62], [10.03, 5.51, 5.75], [6.01, 8.1, 4.64], [8.71, 8.24, 7.91], [4.62, 6.04, 5.97], [3.36, 8.31, 8.97], [7.49, 2.75, 7.81], [5.7, 5.77, 3.18], [5.31, 6.42, 10.25], [6.02, 1.82, 5.88], [8.5, 2.14, 5.09], [6.28, 8.45, 1.97], [0.59, 8.41, 10.22], [3.32, 5.9, 8.76], [2.56, 9.68, 1.53], [10.16, 3.61, 0.06], [9.75, 10.24, 2.52], [8.53, 4.82, 3.72], [2.56, 6.38, 0.73], [2.54, 1.35, 6.86], [2.74, 3.52, 9.46], [1.84, 4.67, 7.18], [6.73, 0.55, 1.98], [7.71, 6.51, 5.96], [6.04, 7.46, 7.63], [1.64, 1.87, 1.69], [2.48, 1.0, 4.08], [7.62, 3.23, 0.35], [5.23, 4.06, 0.81], [0.99, 8.14, 3.39], [9.5, 7.93, 5.53], [1.01, 2.9, 5.08], [0.11, 6.32, 1.71], [2.34, 5.16, 4.5], [3.52, 7.41, 3.42], [5.51, 4.69, 8.16], [9.0, 2.3, 2.37], [4.72, 10.24, 3.92], [8.0, 0.65, 9.92], [0.18, 2.94, 7.96], [2.25, 9.01, 5.5], [0.25, 0.8, 10.25], [7.75, 5.8, 1.13], [4.02, 3.23, 6.8], [1.23, 7.61, 7.64], [4.17, 2.97, 3.93], [8.44, 7.39, 3.15], [6.61, 4.26, 5.91], [6.97, 10.18, 7.24], [9.1, 0.93, 7.56], [10.27, 0.18, 5.06], [8.43, 8.68, 0.45], [4.44, 10.08, 6.92], [0.46, 5.77, 9.08], [2.95, 0.69, 9.27], [3.31, 4.53, 2.13], [7.64, 10.0, 4.51], [6.57, 3.18, 3.04], [0.79, 4.26, 2.72], [5.18, 1.89, 8.52], [0.78, 10.11, 7.82]], "Ti": [[1.77, 7.19, 9.36], [3.75, 5.05, 0.16], [3.64, 5.04, 7.16]]}}, "density": {"method": "The volume that VASP's r²SCAN+rVV10 gave after the learned potential's quench.", "known_error": "It was 4% from the measured density (root mean square) in 45 oxide glasses and dense films.", "g_per_cm3": 6.05}, "thermal_conductivity": {"method": "Calculated by the harmonic theory of Allen and Feldman, in r²SCAN+rVV10 without spin, by our plane-wave PAW DFT code. That relaxed the cell's atoms again at its volume, to 0.003 eV/Å, and found its force constants by perturbation theory, at 500 eV and Γ. They were interpolated to 4×4×4 wavevectors, with the long-ranged forces of the Born charges. A mode's diffusivity sums its couplings to the others by the heat flux, and we gave that sum's delta function a Gaussian's standard deviation of 1.4 meV, which is four spacings of the lower half of the modes. The modes have Bose–Einstein statistics, and the structure is frozen at every temperature. Anharmonicity, the long free paths of sound waves, any electrons' heat and a film's interfaces are left out.", "known_error": "It usually reads low, and it failed its check on films. For about 55 bulk oxide glasses at room temperature, it gave a median 0.8 of the measured value, and 0.65 to 1.1 for eight in ten. About a quarter of those were measured as diffusivities, which we multiplied by our own heat capacities. For 19 oxide and nitride films the median was 0.8 too, but that range was 0.5 to 1.6, and it predicted the changes between one laboratory's films no better than assuming none. In–Zn and In–Ga–Zn oxides read 0.45 to 0.75, and no oxide of Hf or Zr could be checked. Other temperatures are nearly unchecked, and the cold values can be much lower still, as Si₃N₄'s was at 100 K.", "at_300_k_w_per_m_k": 1.01, "along_x_y_and_z_at_300_k_w_per_m_k": [0.98, 1.07, 0.998], "by_temperature_w_per_m_k": {"100 K": 0.393, "150 K": 0.609, "200 K": 0.784, "250 K": 0.916, "300 K": 1.01, "400 K": 1.14, "500 K": 1.22, "600 K": 1.26}}, "dielectric_response": {"method": "Perturbation theory in r²SCAN+rVV10 by our DFT code, on a shifted 2×2×2 mesh, with the ions' part from the harmonic modes at Γ. One soft mode can dominate that part in a cell.", "known_error": "These weren't themselves checked against measurements. In 356 oxide cells both constants were a median 2% above those of a method in VASP, whose static constant erred by about 25% against measured oxides. That one was 1.6 to 1.8 times too high for five of nine films with much La or Zr, and only 0.4 to 0.6 of the four highest measured constants, those of Nb₂O₅, SrTa₂O₆, LaLuO₃ and a bismuth borate.", "electronic_dielectric_constant": 3.73, "static_dielectric_constant": 15.5, "mean_born_charges_e": {"Al": 2.97, "Hf": 4.84, "O": -2.19, "Ti": 4.51}}, "run_times": ["r²SCAN+rVV10 relaxation, perturbation theory with a field and Allen–Feldman sums in our DFT code (98 atoms): 524 s on 16 vCPUs (AMD EPYC)."]}